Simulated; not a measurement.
{"formula": "Cr2Am(P2O7)2", "space_group": "P-1", "property": "orbital make-up of the electronic states", "method": {"name": "r²SCAN+U (U = 1 eV on Cr), with Löwdin's projections of the states", "program": "our DFT code", "known_error": "In our tests on eleven compounds of Cr to Ni, VASP's U, which acts on other orbitals than our DFT code's, gave the d states 1 to 9 points more of the valence edge, in one made the lowest empty state another band's, and moved the d states' centre up by up to 0.4 eV and the anion's p down by up to 0.6 in the five where those were compared, while another choice of orbitals often changes a share by 10 to 60% of itself."}, "notes": ["Our DFT code projects the states on free atoms' orbitals, made orthogonal by Löwdin's method, and our own script averages over energy, so counts and shares are approximate.", "A shell's centre is the mean energy of the middle 80% of its filled states, over all its element's atoms, and its marks are the means around their 10% and 90% points. Its count includes its share of the bonds, so a formally empty shell has one too.", "Energies are from the valence-band top, and states are counted down to −12 eV. A shell may have gaps between its marks, so its centre is a mean and needn't be a level. Weight in a distant band can pull a mark far out, and the centre too.", "The U lowers the filled states of the shell that it acts on and raises the empty ones, so these figures depend on its size.", "In reality the 5f states of Am are much changed by spin–orbit coupling and by correlation, which are left out, so their figures are only a rough guide.", "The shares of the highest filled and the lowest empty state are means over any states that are degenerate with them. Those within 0.3 eV can differ, since a flatter band nearby can outweigh that state.", "The rest of the states lies in shells that aren't named, such as most elements' outer s, or in no orbital, as between the atoms. Most metals' empty p shells aren't projected on, so their neighbours' counts and shares take in part of that weight.", "The d shell of Am is wide enough to take in part of the neighbours' states, so its weight in the filled states can be too high.", "The remaining notes are on the crystal's structure and ground state.", "Nearly all the compounds of Am from which the hull is built are copies of like elements' compounds, so a missing competing phase is likelier than usual.", "A partly filled 5f shell has several states in r²SCAN, and a calculation can end in one that is up to 0.1 eV per atom above the lowest, with another gap and another ranking of the magnetic orders. In our tests against measurement, r²SCAN bound trivalent americium too weakly, by about 0.8 eV for each Am atom, and tetravalent by 0.4. So it can make americium divalent where it really isn't.", "The ground state's moments on americium are the spins alone, without the orbital moments that spin–orbit coupling brings. In trivalent americium, the usual kind, the orbital moment cancels the spin, so americium may really have no moment.", "r²SCAN puts the filled 5f levels of americium too high and the empty ones too low, so the real gap may be much wider than r²SCAN's, as it was by 1.5 to 2 eV in our tests of three dioxides.", "The ground state's band edges weren't searched for again with spin–orbit coupling, so its gap with that may be too wide. The ground state's two gaps alone don't show whether spin–orbit coupling has inverted the bands.", "With spin–orbit coupling a gap in r²SCAN+U is usually too narrow, unless the bands are inverted, so it needn't be nearer the real one than the gap without.", "r²SCAN+U can choose the wrong magnetic order, or give one to a crystal that really has none."], "caution": "Some of these results are doubtful; see the notes after them.", "values": {"filled_shells": {"Cr 3d": {"electrons_per_atom": 4.0, "centre_eV": -5.24, "lower_mark_eV": -9.1, "upper_mark_eV": -3.4}, "Am 6d": {"electrons_per_atom": 0.7, "centre_eV": -7.03, "lower_mark_eV": -9.9, "upper_mark_eV": -4.7}, "Am 5f": {"electrons_per_atom": 6.9, "centre_eV": -0.2, "lower_mark_eV": -0.3, "upper_mark_eV": 0.0}, "P 3p": {"electrons_per_atom": 1.0, "centre_eV": -9.05, "lower_mark_eV": -10.5, "upper_mark_eV": -6.0}, "O 2p": {"electrons_per_atom": 4.8, "centre_eV": -6.81, "lower_mark_eV": -10.0, "upper_mark_eV": -4.6}}, "shares_within_0.3_eV_of_the_valence_band_top_percent": {"Am 5f": 97, "O 2p": 1, "Cr 3d": 1, "the rest": 1}, "shares_within_0.3_eV_of_the_conduction_band_bottom_percent": {"Cr 3d": 68, "O 2p": 16, "P 3p": 2, "Am 5f": 2, "Am 6d": 1, "the rest": 12}, "shares_of_the_highest_filled_state_percent": {"Am 5f": 94, "O 2p": 2, "Cr 3d": 2, "the rest": 2}, "shares_of_the_lowest_empty_state_percent": {"Cr 3d": 70, "O 2p": 13, "P 3p": 3, "Am 6d": 1, "the rest": 13}}, "structure": {"cell": {"a": 6.102, "b": 6.136, "c": 7.694, "alpha": 95.84, "beta": 102.16, "gamma": 106.31}, "sites": [["Cr", "2i", 0.3747, 0.6974, 0.2223], ["Am", "1a", 0, 0, 0], ["P", "2i", 0.179, 0.4565, 0.8045], ["P", "2i", 0.4739, 0.2493, 0.3346], ["O", "2i", 0.0724, 0.6979, 0.2735], ["O", "2i", 0.2059, 0.6446, 0.9607], ["O", "2i", 0.2627, 0.5891, 0.6499], ["O", "2i", 0.3012, 0.3643, 0.236], ["O", "2i", 0.3295, 0.2991, 0.8519], ["O", "2i", 0.4278, 0.0258, 0.2069], ["O", "2i", 0.4557, 0.2249, 0.5228]], "relaxed_in": "r²SCAN+U (U = 1 eV on Cr)", "starting_structure": "a guess, made by putting other elements into another crystal's structure, with its cell estimated from like compounds, by learned potentials and a fit to DFT's volumes"}, "ground_state": {"method": "r²SCAN+U", "program": "our DFT code", "energy_above_hull_meV_per_atom": 25, "magnetic_order": "antiferromagnetic"}, "notes_on_the_results": {"notes": ["What a shell has below the lowest energy that is counted, as in the 2s bands of N, O and F, is left out, so its count can be short. That limit may run through a band here, so the marks and centres of P 3p may depend on it.", "The remaining notes are on the crystal's structure and ground state.", "The electrons with a U may settle in several states, and this is the lowest that a search found in this cell."]}, "run_times": {"this_property": ["Our DFT code, r²SCAN+U single point with density of states (42 atoms, 4×4×4 k-mesh, 392-point k-mesh for the density of states, spin-polarised): 8.2 min on 16 vCPUs (Intel Xeon)."]}}